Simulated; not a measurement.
{"formula": "Ce2N2Se", "space_group": "P-3m1", "property": "phonon spectrum", "method": {"name": "harmonic phonons by finite displacements in r²SCAN", "program": "The DFT code for the forces and phonopy 4.13 for the interpolation, with our own scripts for the force constants and sums", "known_error": "In our tests of r²SCAN on insulators without moments, the highest optical frequency at Γ, without any longitudinal shift, was typically 1.3% from the measured one (91 crystals) and the entropy at 298 K 1.2% (62), with nine in ten within about 6 and 4%, but one soft polar mode was 30% too low."}, "notes": ["The force constants are from frozen waves at 8 distinct wavevectors, on a superlattice that is at least 13 Å across.", "The LO–TO splitting is from Born charges and ε∞ found by perturbation theory with r²SCAN.", "The optical frequencies at Γ are without the shift of the longitudinal modes.", "The sums over the modes are given whether or not the crystal survives to each temperature, and leave out anharmonicity and thermal expansion.", "An instability between the calculated wavevectors could be missed, as could a weak one to a uniform strain.", "The Debye temperature is that of a Debye spectrum with the same mean frequency, and can lie far from the usual one, which rests on the sound waves.", "The dispersion's lines are in the reciprocal axes of the conventional cell, and run from Γ up to the wave that doubles the primitive cell. A point with * is interpolated, which is least sure for the lowest branches, and can make a real mode imaginary. At ζ = 0 the longitudinal modes have their shift for that direction.", "The remaining notes are on the crystal's structure and ground state.", "The gap in r²SCAN is typically 20 to 30% too narrow, by our tests."], "values": {"has_imaginary_modes": false, "highest_frequency_cm-1": 568, "optical_frequencies_at_gamma_cm-1": [117, 117, 128, 128, 152, 209, 313, 313, 380, 380, 445, 468], "highest_longitudinal_frequency_at_gamma_cm-1": 566, "frequencies_at_zone_boundary_cm-1": {"A": [60, 60, 88, 88, 100, 136, 136, 144, 229, 315, 315, 377, 377, 443, 568], "L": [91, 107, 129, 133, 138, 140, 148, 192, 226, 258, 339, 346, 392, 518, 546], "M": [100, 114, 128, 129, 140, 142, 148, 193, 209, 259, 338, 345, 391, 507, 558]}, "dispersion_cm-1": {"(ζ, 0, 0)": {"ζ = 0": [0, 0, 0, 117, 117, 128, 136, 152, 209, 313, 380, 380, 445, 468, 505], "ζ = 1/8*": [33, 38, 62, 119, 129, 129, 138, 151, 206, 308, 362, 380, 431, 485, 515], "ζ = 1/4": [62, 76, 113, 120, 134, 138, 143, 164, 202, 287, 337, 386, 402, 504, 533], "ζ = 3/8*": [87, 109, 118, 135, 140, 141, 144, 185, 205, 265, 327, 370, 392, 509, 551], "ζ = 1/2": [100, 114, 128, 129, 140, 142, 148, 193, 209, 259, 338, 345, 391, 507, 558]}, "(ζ, ζ, 0)": {"ζ = 0": [0, 0, 0, 117, 117, 128, 136, 152, 209, 313, 380, 380, 445, 468, 505], "ζ = 1/6*": [73, 88, 123, 126, 130, 142, 143, 170, 201, 285, 331, 373, 405, 522, 524], "ζ = 1/4": [102, 122, 123, 134, 141, 144, 156, 189, 202, 245, 324, 350, 411, 527, 537], "ζ = 1/3*": [117, 117, 130, 141, 142, 142, 164, 199, 199, 222, 331, 331, 419, 534, 534], "ζ = 1/2": [100, 114, 128, 129, 140, 142, 148, 193, 209, 259, 338, 345, 391, 507, 558]}, "(0, 0, ζ)": {"ζ = 0": [0, 0, 0, 117, 117, 128, 128, 199, 209, 313, 313, 380, 380, 445, 566], "ζ = 1/8*": [19, 19, 31, 113, 113, 130, 130, 189, 216, 313, 313, 379, 379, 445, 567], "ζ = 1/4*": [37, 37, 60, 104, 104, 133, 133, 173, 223, 314, 314, 379, 379, 444, 567], "ζ = 3/8*": [52, 52, 86, 94, 94, 136, 136, 155, 228, 315, 315, 378, 378, 443, 568], "ζ = 1/2": [60, 60, 88, 88, 100, 136, 136, 144, 229, 315, 315, 377, 377, 443, 568]}}, "density_of_states": {"bin_width_cm-1": 40, "percent_of_modes": [0, 4, 14, 29, 7, 7, 4, 2, 9, 7, 3, 1, 4, 8, 0]}, "mean_frequency_cm-1": 243, "mean_frequency_by_element_cm-1": {"Ce": 149, "N": 393, "Se": 133}, "debye_temperature_of_the_mean_frequency_K": 466, "widest_gap_cm-1": 0, "zero_point_energy_meV_per_atom": 45.2, "vibrational_free_energy_meV_per_atom": {"50 K": 45, "100 K": 42, "200 K": 28, "298 K": 4, "600 K": -109, "1000 K": -317}, "vibrational_entropy_J_per_K_mol_atoms": {"50 K": 2.2, "100 K": 8.2, "200 K": 19.1, "298 K": 27.3, "600 K": 43.4, "1000 K": 55.9}, "isochoric_heat_capacity_J_per_K_mol_atoms": {"50 K": 5.2, "100 K": 12.3, "200 K": 19.0, "298 K": 21.7, "600 K": 24.0, "1000 K": 24.6}, "isochoric_specific_heat_at_298_K_J_per_g_K": 0.28, "mean_on_site_force_constant_N_per_m": {"Ce": 216, "N": 137, "Se": 87}, "rms_displacement_along_one_axis_at_298_K_Å": {"Ce": 0.064, "N": 0.083, "Se": 0.081}, "rms_displacement_along_one_axis_at_0_K_Å": {"Ce": 0.031, "N": 0.059, "Se": 0.041}, "rms_displacement_by_axis_at_298_K_Å": {"Ce": {"c": 0.063, "perpendicular to c": 0.065}, "N": {"c": 0.079, "perpendicular to c": 0.085}, "Se": {"c": 0.075, "perpendicular to c": 0.083}}}, "structure": {"cell": {"a": 3.929, "c": 6.984}, "sites": [["Ce", "2d", "1/3", "2/3", 0.2972], ["N", "2d", "1/3", "2/3", 0.6239], ["Se", "1a", 0, 0, 0]], "relaxed_in": "r²SCAN", "starting_structure": "a calculated one from the Materials Project"}, "ground_state": {"method": "r²SCAN", "program": "dft", "energy_above_hull_meV_per_atom": 0, "magnetic_order": "none"}, "notes_on_the_results": {"notes": ["The zone's boundary is listed only where a wave doubles the cell. The softest mode there has 92% of its kinetic energy on Ce, and moves the atoms mostly perpendicular to c.", "The spectrum has no gap wider than 6 cm⁻¹."]}, "run_times": {"this_property": ["r²SCAN single point, 22 runs: from 12 s (5 atoms, 288 k-points) to 1.9 min (10 atoms, 144 k-points) on 4 vCPUs (AMD EPYC), summing to 31 min.", "r²SCAN single point, 19 runs (20 atoms, 72 k-points): 60 to 96 s each on 16 vCPUs (AMD EPYC), summing to 22 min.", "r²SCAN DFPT permittivity and Born charges with their ground state (5 atoms, 288 k-points, 288-point k-mesh for the field's response in a reduced basis, 2,160-point k-mesh for the sum of the electric susceptibility): 3.9 min on 4 vCPUs (AMD EPYC).", "phonopy, phonon spectrum and thermal properties from given force constants (5 atoms): 2 s on 4 vCPUs (AMD EPYC).", "phonopy, phonon density of states from given force constants (5 atoms): 2 s on 4 vCPUs (AMD EPYC).", "phonopy, phonon dispersion from given force constants (5 atoms): 2 s on 4 vCPUs (AMD EPYC).", "Together these used 8.2 vCPU-hours."]}}